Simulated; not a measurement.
{"property": "migration barrier, by several methods", "host": "HfO2", "host_structure": "polar orthorhombic", "defect": "interstitial H", "charge": 1, "unpaired_electrons": 0, "definition": "The highest point of the lowest path that was found on which the guest can travel without end in at least one direction, counted from the defect's lowest form (a form is a relaxed local minimum), at a fixed charge and spin. As for diffusion in equilibrium, the path needn't pass through that form, though a guest that starts there has to get out of it first. The guest may take a host atom's site while that atom stays beside it (within 3.3 Å for the lowest form, unless the path has a lower one, and about 4.7 Å on the way, or 0.3 Å more in the larger cell). It leaves out the energy to form the defect, and any trapping at others. That path is r²SCAN's, for travel along [0 0 1]. A rough first look in r²SCAN tried the charges +1 and −1. This one was taken as the lowest of those over part of the gap. It needn't be the stable one at a given Fermi level.", "in_every_method": "The structures are r²SCAN's, in fixed supercells on the host's r²SCAN lattice, and the other methods' values are at those. A method shares the doubts of those that it builds on. There is no zero-point, thermal or spin–orbit term, and the two functionals have no added dispersion term. The values are for supercells with no spin polarisation, and a state with opposite moments on two parts of the defect can be lower. A charged cell has a uniform background, and no correction, which would nearly cancel in a barrier.", "check_against_measurements": "The only measured barriers of interstitials in oxides were of H, Li and He in TiO₂, SnO₂ and In₂O₃. The methods agreed far better with each other than with those. The search can miss a lower form or path, which no later method would mend, and a measured barrier can include trapping or be along a harder direction.", "methods": [{"method": "r²SCAN", "program": "dft", "how": "Plane-wave PAW DFT, on the host's r²SCAN lattice, with the supercell fixed and all atoms free. Forms were relaxed from many starts and joined by climbing-image elastic bands, in r²SCAN at 420 eV, in 96 sites with one mean-value k-point. The search then went on from its low forms and hops in 288 sites with the Γ point. In all it took 96 relaxations and 65 bands in r²SCAN. r²SCAN's barrier is from single points on the deciding structures, at 520 eV with one mean-value k-point. Those runs were made earlier, and aren't among the times below.", "known_error": "It missed 5 measured barriers in oxides by 0.42 eV on average (at worst 1.16 too low).", "barrier_eV": 0.82}, {"method": "HSE06", "program": "dft", "how": "r²SCAN's value, plus the change from r²SCAN to HSE06 in self-consistent single points, in 96 sites at 520 eV with one mean-value k-point.", "known_error": "It missed 5 measured barriers in oxides by 0.44 eV on average (at worst 1.17 too low).", "barrier_eV": 0.83}, {"method": "RPA+ on r²SCAN's orbitals", "program": "dft", "how": "r²SCAN's value, plus the change from r²SCAN to exact exchange with random-phase correlation and a local short-range correction, evaluated once on r²SCAN's orbitals. That is for the whole cell of 96 sites at 500 eV, without the cores' correlation, at the one k-point (½, ½, 0).", "known_error": "It missed 5 measured barriers in oxides by 0.47 eV on average (at worst 1.16 too low). Another k-point moved its change by up to 0.24 eV in a test with a small gap, and by 0.03 or less in four others.", "barrier_eV": 0.93, "each_run_with_its_scf": ["81.9 minutes on 60 vCPUs, with 39 GiB", "55.5 minutes on 60 vCPUs, with 39 GiB"]}, {"method": "RPA+ on HSE06's orbitals", "program": "dft", "how": "HSE06's value, plus the change from HSE06 to exact exchange with random-phase correlation and a local short-range correction, evaluated once on HSE06's orbitals. That is for the whole cell of 96 sites at 500 eV, without the cores' correlation, at the one k-point (½, ½, 0).", "known_error": "It missed 5 measured barriers in oxides by 0.47 eV on average (at worst 1.16 too low). Other k-points moved its change by up to 0.05 eV in five hops in Si and Ge.", "barrier_eV": 0.92, "each_run_with_its_scf": ["101.8 minutes on 60 vCPUs, with 60 GiB", "37.0 minutes on 60 vCPUs, with 60 GiB"]}, {"method": "CCSD(T) embedded in RPA+", "program": "dft", "how": "The value in RPA+ on HSE06's orbitals, plus the change when coupled cluster with singles, doubles and perturbative triples replaces it for 46 electrons on and around 1 H, 3 O and 1 Hf, in the same cell and at the same k-point. It keeps about 8 to 11 virtual natural orbitals for each occupied one, with an MP2 correction for more. The rest of the crystal stays in RPA+.", "known_error": "It missed 5 measured barriers in oxides by 0.46 eV on average (at worst 1.13 too low). A larger region or more virtual orbitals moved it by up to 0.03 eV in five simple closed-shell hops.", "barrier_eV": 0.92, "each_run_with_its_scf_and_rpa": ["67.0 minutes on 60 vCPUs, with 60 GiB", "139.3 minutes on 60 vCPUs, with 60 GiB"]}], "warnings_in_those_runs": {"correlation_precision": "With these settings, the correlated method runs partly below double precision."}, "structures": {"about": "r²SCAN's places in the smaller cell, in Å, of the atoms near the change, at the minimum and then at the saddle, where like atoms are paired by nearness. The saddle needn't lie beside the minimum, so the arrows needn't show a single hop, and an atom's periodic image may be nearer to the guest than the place that is shown. A star marks CCSD(T)'s region.", "unit_cell_ang": [[5.246, 0.0, 0.0], [0.0, 5.03, 0.0], [0.0, 0.0, 5.059]], "supercell_ang": [[10.493, 0.0, 0.0], [5.246, 10.061, 0.0], [5.246, 0.0, 10.118]], "atoms": ["H* 0.00 0.00 0.00 → -1.30 -0.79 0.96", "O* -0.73 -0.55 -0.33 → -0.87 -0.62 -0.10", "O* -2.06 -0.57 2.12 → -2.00 -0.62 2.02", "O* 1.06 1.34 -0.97 → 1.07 1.37 -0.95", "Hf* -2.65 0.46 0.32 → -2.72 0.53 0.23", "O 1.79 -1.31 -0.38 → 1.79 -1.30 -0.42", "Hf 0.10 -2.43 0.33 → 0.14 -2.40 0.30", "O 0.57 -1.30 2.11 → 0.59 -1.30 2.15", "Hf -0.29 0.47 -2.35 → -0.27 0.45 -2.27", "O 1.27 1.36 1.55 → 1.28 1.38 1.57", "Hf -0.30 0.40 2.84 → -0.26 0.43 2.83", "O -1.53 1.73 -0.99 → -1.54 1.74 -1.00", "O -1.34 -3.28 1.57 → -1.33 -3.26 1.56", "O -3.39 -1.28 -0.41 → -3.46 -1.24 -0.43", "O -1.34 1.77 1.54 → -1.37 1.78 1.55", "Hf 2.71 0.40 0.30 → 2.67 0.40 0.30", "Hf 0.05 2.77 0.30 → 0.04 2.75 0.31", "Hf -2.92 -2.27 2.83 → -2.93 -2.31 2.83", "O -1.48 -3.21 -0.96 → -1.49 -3.23 -0.97", "O 0.57 -1.27 -2.93 → 0.56 -1.29 -2.90"]}, "run_times": ["r²SCAN single point, in the DFT code, 2 runs (97 atoms): 17 to 20 s each on 16 vCPUs (AMD EPYC).", "HSE06 single point, in the DFT code, 2 runs (97 atoms): 82 to 83 s each on 16 vCPUs (AMD EPYC).", "RPA+ single point on r²SCAN's orbitals, in the DFT code, 2 runs (97 atoms): 3,334 to 4,914 s each on 60 vCPUs (Intel Xeon).", "RPA+ single point on HSE06's orbitals, in the DFT code, 2 runs (97 atoms): 2,223 to 6,109 s each on 60 vCPUs (AMD EPYC, Intel Xeon).", "CCSD(T) within RPA+ single point on HSE06's orbitals, in the DFT code, 2 runs (97 atoms): 4,023 to 8,357 s each on 60 vCPUs (AMD EPYC, Intel Xeon)."]}